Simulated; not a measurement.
{"formula": "BaV2O5(SeO3)", "space_group": "Pnma", "property": "relaxed structure and ground state", "method": {"name": "MS2", "program": "VASP 6.6.1", "in_general": "The crystal is relaxed with density functional theory in VASP, a plane-wave PAW code, using MS2, a meta-GGA functional, with spin. DFT starts from a learned potential's guess (PET-MAD or PET-OMat) where that lies near the starting structure, and from the starting structure too where the guess goes far. A few collinear magnetic orders are tried wherever a moment survives, and the relaxation keeps the starting symmetry unless such an order lowers it. All this is at 0 K, for perfectly ordered crystals, without zero-point energy, spin–orbit coupling, a Hubbard U or long-range dispersion forces. VASP gives the energies, forces and stresses, and our own optimiser moves the atoms and the cell, with the stress corrected for the finite cutoff. In our tests, runs on one structure settled in states up to 0.17 eV per atom apart, and volumes were up to 8% too small."}, "structure": {"cell": {"a": 14.127, "b": 5.357, "c": 9.028}, "sites": [["Ba", "4c", 0.0785, 0.25, 0.2018], ["V", "4c", 0.2873, 0.25, 0.4425], ["V", "4c", 0.3375, 0.25, 0.0356], ["Se", "4c", 0.103, 0.25, 0.7817], ["O", "4c", 0.2746, 0.25, 0.193], ["O", "4c", 0.3057, 0.25, 0.6164], ["O", "4c", 0.4493, 0.25, 0.0819], ["O", "4c", 0.4862, 0.25, 0.7374], ["O", "8d", 0.1119, 0.0038, 0.9091], ["O", "8d", 0.1938, 0.0129, 0.426]], "relaxed_in": "MS2", "starting_structure": "a measured one from the Crystallography Open Database", "before_relaxation": {"space_group": "Pnma", "cell": {"a": 13.929, "b": 5.379, "c": 8.985}, "sites": [["Ba", "4c", 0.0768, 0.25, 0.1924], ["V", "4c", 0.2851, 0.25, 0.4332], ["V", "4c", 0.3419, 0.25, 0.0232], ["Se", "4c", 0.1009, 0.25, 0.779], ["O", "4c", 0.2772, 0.25, 0.18], ["O", "4c", 0.3011, 0.25, 0.6082], ["O", "4c", 0.4542, 0.25, 0.073], ["O", "4c", 0.4826, 0.25, 0.74], ["O", "8d", 0.1099, 0.0047, 0.9034], ["O", "8d", 0.1913, 0.0127, 0.4135]]}}, "values": {"volume_Å3_per_atom": 14.23, "density_g_per_cm3": 4.34, "formation_energy_eV_per_atom": -2.213, "band_gap_eV": 2.13, "least_direct_gap_eV": 2.2, "magnetic_order": "none"}, "measured": ["Measured at an unlisted temperature: a = 13.929 Å, b = 5.379 Å and c = 8.985 Å (Yeon et al., Inorganic Chemistry, 2011; COD 4327889). The relaxed volume is 1.5% larger. In the measured cell, the relaxed fractional coordinates put every atom within 0.13 Å of its measured place."], "notes_on_the_results": {"notes": ["Relaxed BaV₂O₅(SeO₃): space group Pnma, 48 atoms in the primitive cell, 14.23 Å³ per atom, 4.34 g/cm³", "Neighbours: Ba has 12 O at 2.67 to 3.23 Å. V1 has 6 O (1 at 1.59, 4 at 1.84 to 1.99 and 1 at 2.26 Å) [VO₆ octahedron, uneven bonds, angles 82 to 101°]. V2 has 4 O (1 at 1.63, 1 at 1.68 and 2 at 1.78 Å) [VO₄ tetrahedron, angles 105 to 113°]. Se has 3 O (1 at 1.66 and 2 at 1.75 Å) [SeO₃ trigonal pyramid]. O1 has 2 V at 1.68 and 2.26 Å (143° apart) and 1 Ba at 2.77 Å. O2 has 1 V at 1.59 Å and 2 Ba at 3.23 Å. O3 has 1 V at 1.63 Å and 1 Ba at 2.67 Å. O4 has 1 Se at 1.66 Å and 2 Ba at 2.85 Å. O5 has 1 Se at 1.75 Å, 1 V at 1.99 Å (Se–O–V 132°) and 2 Ba at 2.99 and 3.18 Å. O6 has 2 V at 1.78 and 1.84 Å (133° apart) and 1 Ba at 2.89 Å. The shortest V–V distance is 3.32 Å and Ba–V 3.66 Å.", "DFT ends in this structure both from the starting structure and from a learned potential's guess.", "Formation energy: −2.213 eV per atom, from bcc Ba (space group Im-3m), bcc V (space group Im-3m), trigonal Se (space group P3_121) and O₂ molecules.", "Magnetism: no moments survive from a start with parallel spins.", "Band gap (MS2): 2.13 eV, indirect, from the zone-boundary point k = (0, 0.5, 0.5) to Γ. The least direct gap is 2.20 eV, at Γ. Here k is in the reciprocal axes of the conventional cell."]}, "run_times": {"this_calculation": ["The learned potential PET-OMat, first guess at the structure, which DFT may not use (48 atoms): 17 s on 4 vCPUs (AMD EPYC).", "VASP, MS2 single point, 3 runs (48 atoms): from 36 min (36 k-points) to 47 min (8 k-points, spin-polarised, light settings) on 16 vCPUs, summing to 2.0 h.", "The learned potential PET-OMat, finite-difference Hessian to precondition DFT's relaxation, 2 runs (48 atoms): 12 s each on 4 vCPUs (Intel Xeon).", "VASP, MS2 relaxation, 2 runs (48 atoms): 41 min (6 k-points, 6 steps) and 44 min (8 k-points, 7 steps) on 16 vCPUs (AMD EPYC).", "VASP, MS2 single point with band energies (48 atoms, 16 k-points, bands at 57 k-points): 67 min on 16 vCPUs (AMD EPYC).", "Together these used 73 vCPU-hours."]}}